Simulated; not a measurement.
{"material": "amorphous SiO₂/largely crystalline HfO₂ with an oxide layer of 50% Ac and 50% Sn", "family": "dipole layers between amorphous silica and largely crystalline hafnia", "design": {"dopant": "Ac", "codopant": "Sn", "share": 50}, "added_cations_1e14_per_cm2": {"Ac": 3.63, "Sn": 3.63}, "method": "Learned potentials made this structure. NEP89 quenched the two films, and PET-MAD relaxed them, and then, with every mass set to 25 u, melted the middle of the stack at 5000 K, held it at 3200 K for 4.5 ps, cooled it to 1400 K in 9 ps and then to 100 K, and relaxed it. r²SCAN at 500 eV (PAW, Γ point, dipole correction) then relaxed it for up to 12 steps, towards 0.12 eV/Å. Atoms tagged 0 stayed where the potentials put them, and those tagged 2 moved as one body. The undoped stacks' and crystalline oxides' values were calculated beforehand in the DFT code, with the same PAW files. A threshold shift is the vacuum step of a blank, which is the same stack with a layer of HfO₂, less this stack's.", "check_against_measurements": "This method missed its check: for six elements, differences between mean shifts were 0.32 V off, where 0.25 was allowed and predicting no change gives 0.44. That supports a large change's direction, and not its size. The other quantities are unchecked. No measured shift was compared for Ac. No measured shift was compared for Sn.", "limits": "There is no silicon channel, gate metal or fixed charge, and the layer was put at the interface by hand. The potentials have no explicit long-range electrostatics. PET-MAD's energies favour large dipoles more than r²SCAN's do, so it probably exaggerates differences between layers. The slab's free faces can set its gap. The melt's height is fixed by an assumed volume for each oxide, which the added thickness mostly repeats.", "note": "This is one small glass. Its step scatters from glass to glass by 0.6 to 1.2 V, depending on the layer, so only the mean of many is a prediction. A state's shares are as the DFT code divides it among the atoms, and another division would give other shares.", "zero_of_the_shifts": "The blank only adds HfO₂ to HfO₂, which should shift nothing, yet its vacuum step lies 0.26 ± 0.05 V from that of the stack with no layer, for an unknown cause. So the zero of these shifts is unsure by about that much, and those from the blank were mostly more negative than the measured ones.", "threshold_shift_of_all_cells_V": {"mean": -0.503, "standard_error": 0.077, "cells": 111, "mean_from_the_stack_with_no_layer": -0.244}, "r2SCAN": {"vacuum_step_hafnia_less_silica_eV": -0.557, "slab_gap_eV": 2.719, "highest_filled_state_shares": {"O": 0.94, "Si": 0.0, "Hf": 0.05, "Ac": 0.0, "Sn": 0.0}, "lowest_empty_state_shares": {"O": 0.58, "Si": 0.07, "Hf": 0.0, "Ac": 0.01, "Sn": 0.34}, "threshold_shift_V": -0.409, "largest_force_left_eV_per_angstrom": 0.099, "dopants": {"Ac": {"effective_coordination_number": 5.85, "oxygen_bond_angstrom": 2.544, "share_of_its_oxygens_on_Si": 0.67, "share_of_its_oxygens_on_Hf": 0.33}, "Sn": {"effective_coordination_number": 4.91, "oxygen_bond_angstrom": 2.037, "share_of_its_oxygens_on_Si": 0.67, "share_of_its_oxygens_on_Hf": 0.22}}, "Si_O_Si_bridges": 38, "oxygens_on_one_Si": 20, "O_O_bonds": 0}, "HSE06_on_that_structure": {"vacuum_step_hafnia_less_silica_eV": -0.637, "slab_gap_eV": 3.79}, "structure_from_the_learned_potentials": {"cell_angstrom": [10.5, 10.5, 30.0], "elements": "O Si Si Si O O O Si O O O O O O O Si O O Si Si O O Si O O Si O O Si O Si O Si O Si O O O Si O O O O O Si Si O O O Si O O O O Si O O Si O O O O O Si O Si O Si Si Si O O O O Hf O O O Hf Hf O Hf O Hf Hf O O Hf O O O O Hf O O O O Hf Hf O O O Hf O O Hf O O O O Hf O Hf Hf O O Hf Hf Hf O O O O O O O O O Hf O O Hf Hf Hf Hf O O O O Hf O O O O O O Ac O O Ac O Ac Sn O O Sn O O O O Ac O O Sn Sn O", "tags": "0001010110010101001110110111000101111000000100001001010101111010110001011212121111122222121211121222222211212221121212112122121111212212112221111111111111111111111111", "positions_angstrom": [[7.743, 0.365, 5.774], [9.655, 6.299, 8.393], [7.18, 1.645, 6.649], [8.73, 7.276, 11.065], [1.966, 5.513, 5.976], [2.706, 4.015, 9.901], [10.245, 7.582, 7.608], [2.348, 9.143, 10.51], [1.011, 2.101, 11.451], [6.762, 8.245, 5.58], [7.498, 1.3, 8.227], [9.587, 9.181, 14.761], [8.402, 5.485, 7.742], [8.303, 4.654, 15.746], [0.429, 5.288, 8.314], [4.015, 2.232, 17.392], [3.124, 0.401, 7.001], [3.268, 7.054, 7.738], [3.818, 5.696, 14.188], [0.6, 1.016, 10.331], [9.166, 8.694, 10.336], [9.973, 4.476, 6.023], [5.363, 3.481, 15.392], [8.613, 10.139, 12.499], [5.882, 6.712, 7.567], [7.862, 4.343, 14.236], [1.087, 5.411, 11.951], [7.168, 10.308, 10.378], [1.796, 0.036, 7.87], [5.55, 1.588, 6.45], [4.544, 6.226, 8.325], [2.053, 7.614, 10.927], [3.195, 3.532, 8.417], [9.339, 6.291, 9.956], [1.372, 1.72, 13.023], [4.833, 2.057, 15.956], [0.561, 2.148, 18.91], [1.057, 1.199, 8.765], [6.973, 10.341, 8.776], [4.412, 6.795, 5.44], [4.245, 4.676, 7.943], [9.366, 8.758, 5.588], [4.045, 2.17, 8.526], [6.201, 3.707, 11.536], [7.913, 9.271, 6.169], [8.308, 4.665, 6.345], [7.144, 5.593, 5.541], [2.264, 9.379, 8.916], [1.319, 3.009, 13.964], [2.872, 6.86, 6.161], [5.365, 10.351, 8.418], [4.537, 6.277, 9.981], [7.734, 9.245, 7.817], [3.591, 9.653, 11.432], [6.051, 6.814, 5.955], [9.479, 0.89, 10.334], [7.751, 3.126, 6.319], [8.717, 10.092, 10.906], [2.963, 1.02, 17.431], [5.757, 4.432, 16.638], [4.546, 6.569, 15.352], [1.903, 3.441, 7.405], [9.354, 7.251, 12.51], [0.908, 4.65, 6.882], [3.124, 9.172, 14.118], [3.718, 10.204, 13.013], [0.64, 10.018, 6.899], [0.274, 8.526, 6.408], [4.538, 0.976, 7.568], [9.329, 0.067, 13.983], [1.712, 7.989, 5.77], [7.099, 7.116, 11.075], [0.762, 9.381, 18.947], [2.095, 5.904, 22.738], [9.752, 2.449, 20.342], [10.068, 2.409, 22.532], [8.333, 6.348, 17.886], [2.096, 9.405, 22.741], [4.604, 2.334, 20.491], [4.765, 6.017, 20.458], [6.663, 3.205, 14.439], [9.911, 6.014, 20.439], [8.661, 0.731, 20.598], [3.562, 9.403, 24.139], [6.226, 0.66, 23.037], [7.341, 2.411, 22.74], [4.814, 5.909, 22.555], [6.226, 7.658, 23.037], [0.341, 0.566, 13.566], [4.857, 0.657, 24.511], [3.455, 7.636, 20.652], [7.672, 4.16, 24.556], [9.81, 9.421, 20.354], [5.558, 4.144, 20.842], [0.729, 4.122, 20.805], [7.339, 9.41, 22.742], [3.235, 9.4, 18.855], [3.562, 2.403, 24.139], [8.818, 2.408, 24.12], [10.111, 7.659, 24.486], [7.67, 0.661, 24.554], [10.067, 5.908, 22.532], [3.561, 5.903, 24.137], [4.813, 9.409, 22.556], [8.849, 4.362, 19.91], [2.011, 0.642, 19.308], [2.414, 7.653, 24.555], [0.009, 4.158, 17.487], [2.414, 4.154, 24.555], [4.857, 7.655, 24.512], [0.982, 0.654, 23.02], [3.256, 5.383, 19.252], [2.033, 7.699, 19.21], [0.982, 4.153, 23.017], [3.468, 0.549, 20.751], [2.413, 0.653, 24.56], [8.642, 4.3, 17.743], [8.818, 5.907, 24.119], [1.559, 4.08, 18.822], [0.761, 6.079, 18.97], [10.112, 4.155, 24.488], [8.697, 7.612, 20.297], [10.109, 0.658, 24.487], [4.857, 4.157, 24.513], [6.035, 7.694, 20.808], [4.814, 2.41, 22.556], [6.018, 0.757, 20.843], [3.018, 7.252, 17.397], [4.594, 9.383, 20.428], [0.707, 7.722, 20.93], [2.096, 2.402, 22.741], [7.169, 7.826, 18.756], [0.981, 7.654, 23.017], [8.818, 9.408, 24.119], [7.232, 0.692, 19.15], [7.341, 5.909, 22.74], [9.091, 3.899, 13.307], [4.26, 4.142, 14.415], [7.672, 7.658, 24.554], [6.226, 4.159, 23.038], [10.067, 9.408, 22.532], [2.244, 5.898, 14.269], [0.679, 0.609, 20.924], [5.84, 9.586, 18.843], [8.392, 9.577, 18.737], [5.22, 2.002, 18.53], [0.936, 7.972, 13.466], [1.081, 10.078, 10.998], [10.305, 6.27, 14.758], [4.321, 9.119, 16.501], [2.856, 1.094, 13.045], [6.749, 1.606, 12.578], [0.461, 4.736, 13.709], [4.21, 5.998, 12.564], [5.24, 0.051, 13.335], [2.73, 5.696, 10.928], [8.283, 1.144, 14.44], [7.046, 5.648, 13.641], [6.567, 8.269, 16.782], [5.596, 6.402, 18.628], [8.185, 7.237, 15.396], [2.862, 2.671, 19.659], [8.186, 2.356, 18.528], [6.087, 5.6, 11.762], [4.239, 5.625, 17.308], [3.226, 3.719, 17.294]]}, "structure_after_r2SCAN": {"cell_angstrom": [10.5, 10.5, 30.0], "elements": "O Si Si Si O O O Si O O O O O O O Si O O Si Si O O Si O O Si O O Si O Si O Si O Si O O O Si O O O O O Si Si O O O Si O O O O Si O O Si O O O O O Si O Si O Si Si Si O O O O Hf O O O Hf Hf O Hf O Hf Hf O O Hf O O O O Hf O O O O Hf Hf O O O Hf O O Hf O O O O Hf O Hf Hf O O Hf Hf Hf O O O O O O O O O Hf O O Hf Hf Hf Hf O O O O Hf O O O O O O Ac O O Ac O Ac Sn O O Sn O O O O Ac O O Sn Sn O", "tags": "0001010110010101001110110111000101111000000100001001010101111010110001011212121111122222121211121222222211212221121212112122121111212212112221111111111111111111111111", "positions_angstrom": [[7.743, 0.365, 5.774], [9.655, 6.299, 8.393], [7.18, 1.645, 6.649], [8.628, 7.34, 11.005], [1.966, 5.513, 5.976], [2.703, 4.043, 9.891], [10.245, 7.582, 7.608], [2.315, 9.197, 10.513], [0.939, 2.19, 11.388], [6.762, 8.245, 5.58], [7.498, 1.3, 8.227], [9.525, 9.384, 14.756], [8.402, 5.485, 7.742], [7.972, 5.009, 15.576], [0.429, 5.288, 8.314], [3.629, 2.583, 17.17], [3.124, 0.401, 7.001], [3.268, 7.054, 7.738], [3.655, 5.838, 14.034], [0.558, 1.06, 10.318], [9.13, 8.759, 10.311], [9.973, 4.476, 6.023], [5.17, 3.675, 15.28], [8.607, 10.279, 12.481], [5.882, 6.712, 7.567], [7.627, 4.549, 14.09], [0.885, 5.411, 11.812], [7.138, 10.342, 10.378], [1.796, 0.036, 7.87], [5.55, 1.588, 6.45], [4.544, 6.226, 8.325], [2.017, 7.674, 10.931], [3.195, 3.532, 8.417], [9.34, 6.354, 9.946], [1.315, 1.883, 12.972], [4.539, 2.277, 15.81], [0.151, 2.522, 18.678], [1.057, 1.199, 8.765], [6.973, 10.341, 8.776], [4.412, 6.795, 5.44], [4.245, 4.676, 7.943], [9.366, 8.758, 5.588], [4.045, 2.17, 8.526], [6.093, 3.802, 11.362], [7.913, 9.271, 6.169], [8.308, 4.665, 6.345], [7.144, 5.593, 5.541], [2.264, 9.379, 8.916], [1.191, 3.19, 13.875], [2.872, 6.86, 6.161], [5.365, 10.351, 8.418], [4.489, 6.308, 9.956], [7.734, 9.245, 7.817], [3.561, 9.781, 11.365], [6.051, 6.814, 5.955], [9.442, 0.935, 10.272], [7.751, 3.126, 6.319], [8.694, 10.155, 10.9], [2.542, 1.411, 17.206], [5.47, 4.631, 16.555], [4.359, 6.744, 15.181], [1.903, 3.441, 7.405], [9.129, 7.365, 12.496], [0.908, 4.65, 6.882], [2.965, 9.365, 13.991], [3.648, 10.377, 12.928], [0.64, 10.018, 6.899], [0.274, 8.526, 6.408], [4.538, 0.976, 7.568], [9.291, 0.269, 13.974], [1.712, 7.989, 5.77], [7.012, 7.16, 10.856], [0.358, 9.769, 18.694], [1.636, 6.311, 22.49], [9.326, 2.836, 20.096], [9.609, 2.816, 22.283], [7.982, 6.696, 17.739], [1.636, 9.811, 22.492], [4.17, 2.729, 20.257], [4.362, 6.41, 20.208], [6.488, 3.364, 14.362], [9.505, 6.412, 20.168], [8.232, 1.122, 20.399], [3.102, 9.81, 23.89], [5.766, 1.067, 22.788], [6.882, 2.818, 22.491], [4.354, 6.316, 22.306], [5.766, 8.065, 22.788], [0.312, 0.719, 13.537], [4.397, 1.064, 24.263], [3.038, 8.01, 20.371], [7.212, 4.567, 24.307], [9.407, 9.818, 20.115], [5.144, 4.538, 20.613], [0.308, 4.526, 20.548], [6.879, 9.817, 22.493], [2.844, 9.784, 18.595], [3.102, 2.81, 23.89], [8.359, 2.815, 23.871], [9.651, 8.066, 24.238], [7.211, 1.068, 24.306], [9.607, 6.314, 22.283], [3.101, 6.31, 23.888], [4.354, 9.816, 22.307], [8.412, 4.752, 19.731], [1.593, 1.026, 19.058], [1.954, 8.06, 24.306], [-0.438, 4.517, 17.312], [1.954, 4.56, 24.306], [4.397, 8.062, 24.263], [0.522, 1.06, 22.771], [2.907, 5.707, 18.997], [1.636, 8.095, 18.916], [0.522, 4.56, 22.768], [3.043, 0.932, 20.497], [1.954, 1.06, 24.311], [8.195, 4.662, 17.571], [8.359, 6.314, 23.87], [1.152, 4.458, 18.574], [0.395, 6.462, 18.724], [9.652, 4.562, 24.239], [8.296, 8.011, 20.084], [9.649, 1.065, 24.238], [4.397, 4.564, 24.264], [5.609, 8.095, 20.576], [4.355, 2.817, 22.307], [5.579, 1.137, 20.613], [2.677, 7.582, 17.139], [4.179, 9.77, 20.171], [0.3, 8.122, 20.67], [1.637, 2.809, 22.492], [6.818, 8.206, 18.514], [0.521, 8.061, 22.768], [8.358, 9.815, 23.871], [6.83, 1.067, 18.95], [6.881, 6.316, 22.491], [8.886, 4.056, 13.229], [4.099, 4.3, 14.251], [7.212, 8.065, 24.305], [5.766, 4.566, 22.789], [9.607, 9.815, 22.283], [2.081, 6.026, 14.094], [0.249, 1.001, 20.678], [5.447, 9.969, 18.592], [8.007, 9.976, 18.534], [4.811, 2.368, 18.334], [0.806, 8.138, 13.455], [1.038, 10.125, 10.988], [10.146, 6.402, 14.703], [4.082, 9.523, 16.333], [2.815, 1.291, 12.952], [6.718, 1.753, 12.478], [0.256, 4.886, 13.631], [4.061, 6.097, 12.421], [5.169, 0.184, 13.297], [2.579, 5.732, 10.913], [8.236, 1.346, 14.39], [6.801, 5.803, 13.422], [6.336, 8.622, 16.555], [5.215, 6.808, 18.379], [7.937, 7.519, 15.146], [2.442, 3.058, 19.424], [7.789, 2.731, 18.356], [5.926, 5.69, 11.552], [3.913, 5.944, 17.081], [2.863, 4.071, 17.022]]}, "run_times": ["melt and quench of 2 cells with the learned potential PET-MAD, 64 runs (166 atoms): 2,729 to 7,114 s each on 4 vCPUs (AMD EPYC, Intel Xeon).", "r²SCAN relaxation, 127 runs (166 atoms): 375 to 3,554 s each on 16 vCPUs (AMD EPYC, Intel Xeon).", "HSE06 single point, 3 runs (166 atoms): 745 to 1,917 s each on 16 vCPUs (AMD EPYC, Intel Xeon)."]}